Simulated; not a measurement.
{"formula": "RbAcGeO4", "space_group": "P2_1/m", "property": "relaxed structure and formation energy", "method": {"name": "r²SCAN", "program": "dft", "known_error": "On oxides and halides in our tests, it missed measured formation enthalpies by 0.07 eV per atom and volumes by 1% on average."}, "notes": ["The values with spin–orbit coupling rest on a further run, with no atom moved. All the others leave it out.", "The hull is built from a list of measured and predicted phases of these elements, in the same method. Most of those were relaxed by a learned potential and then loosely by DFT, which in a few left the potential's cell as it was.", "A label such as O1 counts that element's sites, in the structure's order.", "The formation energy is relative to bcc Rb, fcc Ac, diamond Ge and O₂ molecules.", "Our list of phases has no other structure of this formula, so none was compared.", "Actinium has no stable isotope, so this crystal is radioactive.", "The gap in r²SCAN is typically 20 to 30% too narrow, by our tests."], "structure": {"cell": {"a": 6.201, "b": 5.841, "c": 7.752, "beta": 104.26}, "sites": [["Rb", "2e", 0.1997, 0.25, 0.4252], ["Ac", "2e", 0.2681, 0.25, 0.941], ["Ge", "2e", 0.7388, 0.25, 0.8245], ["O", "2e", 0.9081, 0.25, 0.0465], ["O", "2e", 0.9213, 0.25, 0.6852], ["O", "4f", 0.4439, 0.515, 0.1919]], "relaxed_in": "r²SCAN", "before_relaxation": {"source": "a calculated one from the Alexandria database", "space_group": "P2_1/m", "cell": {"a": 6.262, "b": 5.974, "c": 7.901, "beta": 102.51}, "sites": [["Rb", "2e", 0.1811, 0.25, 0.4122], ["Ac", "2e", 0.2752, 0.25, 0.9414], ["Ge", "2e", 0.7527, 0.25, 0.832], ["O", "2e", 0.918, 0.25, 0.0489], ["O", "2e", 0.9385, 0.25, 0.6923], ["O", "4f", 0.4304, 0.5175, 0.1823]]}}, "values": {"formation_energy_eV_per_atom": -2.546, "energy_above_hull_meV_per_atom": 49, "cohesive_energy_eV_per_atom": 5.33, "band_gap_eV": 4.23, "gap_is_direct": true, "least_direct_gap_eV": 4.23, "density_g_per_cm3": 5.48, "volume_Å3_per_atom": 19.44, "magnetic_order": "none", "formation_energy_with_spin_orbit_eV_per_atom": -2.544, "band_gap_with_spin_orbit_eV": 4.22, "least_direct_gap_with_spin_orbit_eV": 4.22, "dimensions_of_bonding": 3, "is_polar": false, "nearest_neighbours_Å": {"Ge–O": 1.75, "Ac–O": 2.51, "Rb–O": 2.96}, "neighbours": {"Rb": "8 O (6 at 2.96 to 3.08 and 2 at 3.51 Å)", "Ac": "8 O (6 at 2.51 to 2.65 and 2 at 3.13 Å)", "Ge": "4 O (1 at 1.75, 2 at 1.76 and 1 at 1.78 Å) [GeO₄ tetrahedron, angles 102 to 117°]", "O1": "1 Ge at 1.78 Å, 3 Ac (1 at 2.56 and 2 at 3.13 Å) and 1 Rb at 3.04 Å", "O2": "1 Ge at 1.75 Å, 1 Ac at 2.54 Å and 3 Rb (1 at 2.96 and 2 at 3.08 Å)", "O3": "1 Ge at 1.76 Å, 2 Ac at 2.51 and 2.65 Å and 2 Rb at 3.05 and 3.51 Å"}, "shortest_distances_of_other_pairs_Å": {"Ac–Ge": 3.18, "Rb–Ge": 3.58, "Rb–Ac": 3.88}, "lowest_mixture_of_other_formulas": [{"formula": "Ac2GeO5", "space_group": "P2_1/c", "share_of_atoms": 0.571, "formation_energy_eV_per_atom": -3.121, "structure_is_by_analogy": true}, {"formula": "Rb2GeO3", "space_group": "P2_1/c", "share_of_atoms": 0.429, "formation_energy_eV_per_atom": -1.893, "structure_is_from": "the Materials Project"}], "energy_above_that_mixture_meV_per_atom": 49}, "notes_on_the_results": {"notes": ["DFT reaches this structure both by itself and after a learned potential has taken the relaxation's first steps. No distortion of lower symmetry was looked for, except any that an order of spins or orbitals brings, so the crystal may be unstable against one.", "Through its 8 O, Ac shares edges with 4 Ac and 4 Ge, and corners with 2 Ac. Through its 4 O, Ge shares edges with 4 Ac. That count leaves out Rb.", "No moments survive from a start with parallel spins.", "The band gap is direct, at Γ."]}, "run_times": {"relaxation_and_ground_state": ["The learned potential PET-MAD, first guess at the structure, which DFT may not use (14 atoms): 12 s on 4 vCPUs (AMD EPYC).", "r²SCAN single point, 4 runs (14 atoms): from 19 s (24 k-points) to 62 s (36 k-points, spin-polarised) on 4 vCPUs (Intel Xeon), summing to 3.2 min.", "r²SCAN relaxation (14 atoms, 36 k-points, 10 steps): 75 s on 16 vCPUs (Intel Xeon).", "r²SCAN relaxation (14 atoms, 24 k-points, 8 steps): 1.9 min on 4 vCPUs (Intel Xeon).", "r²SCAN single point with band energies (14 atoms, 36 k-points, bands at 99 k-points): 23 s on 16 vCPUs (Intel Xeon).", "r²SCAN single point with band energies (14 atoms, 36 k-points, bands at 5 k-points): 23 s on 4 vCPUs (Intel Xeon).", "r²SCAN+SOC single point with band energies (14 atoms, 24 k-points, bands at 12 k-points): 51 s on 16 vCPUs (Intel Xeon).", "Together these used 63 vCPU-minutes."]}}